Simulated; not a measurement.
{"reaction": "SnH2(py) → SnH2 + pyridine", "what": "Loss of py from dihydrido(pyridine)tin as a neutral molecule, in the gas", "ligands": {"py": "pyridine"}, "about": "Each species is calculated as one uncharged molecule in vacuum, in its lowest form found, whatever its form in a real solid, liquid or vapour. Molecules are chosen to fill series, and some have never been made.", "series": ["Loss of py from MH2(py) as a neutral molecule, in the gas", "Loss of L from SnH2L as a neutral molecule, in the gas"], "method": {"program": "The DFT code, in Gaussian basis sets, with all electrons and scalar relativity (X2C).", "structures": "Shapes, conformers and spins were searched with the learned potential OrbMol-v2. The lowest few of each spin were then relaxed in PBE0-D3(BJ), which also gave the harmonic vibrations. That used x2c-TZVPPall on C and H, and the energies' basis on other atoms.", "energies": "Single points on those structures, each with a search for lower electronic states, in x2c-TZVPPall (quadruple zeta from K on) with added diffuse functions, and with no counterpoise correction. Open shells are unrestricted, and so is a singlet where that lowers it. Each species has the spin that is lowest in ωB97M-V, which is the main method. ωB97M(2) is a double hybrid.", "CCSD(T)": "On restricted Hartree–Fock orbitals, in x2c-TZVPPall, plus MP2's change on going to x2c-QZVPPall with added diffuse functions. Hf to Hg instead have cc-pwCVTZ-PP and cc-pwCVQZ-PP, with core potentials. The valence is correlated, with any shells just under it, and the rest is frozen. It isn't extrapolated to a complete basis.", "thermal_terms": "An ideal gas at 1 bar, of rigid rotors with PBE0-D3(BJ)'s unscaled harmonic vibrations. The entropy of modes under about 100 cm⁻¹ is damped by Grimme's formula. Only one conformer counts, so entropies and free energies of floppy molecules are rough. All the methods share these terms, and the spin–orbit shift.", "charges_and_bond_orders": "Intrinsic charges and spin populations come from the DFT code's own form of intrinsic atomic orbitals, and bond orders are Wiberg–Mayer indices in similar orbitals.", "spin_orbit_coupling": "Its shift is that of self-consistent two-component PBE0, in a triple-zeta basis with spin–orbit core potentials on heavy atoms. A light degenerate radical has its first-order lowering instead, and a free F, Cl or Br atom has its hydride's shift plus that lowering (an atom's from the DFT code's built-in PBE atom)."}, "check_against_measurements": "This reaction counts as unchecked, as the check had too few cases like it. On 25 measured binding enthalpies of neutral ligands (mostly CO on transition metals, and amines and ethers on group 13), ωB97M-V is off by a mean of 13 kJ/mol (12%), and misses the marks that were set beforehand.", "check_of_the_search": "Of 139 random reactions that were searched again, with 2.5 times the effort and other random starts, 0 of 263 species and 2 of 32 saddles came out over 4 kJ/mol lower. The largest fall in a barrier was 41 kJ/mol (13%). The reaction enthalpies moved by a mean of 0.1 kJ/mol (0.04%). That leaves out 1 whose repeat hadn't ended.", "products_less_reactants": {"enthalpy_at_298_K_kJ_per_mol": {"ωB97M-V": 91.2, "PBE0-D3(BJ)": 95.5, "r²SCAN-D4": 100.2, "ωB97M(2)": 95.7, "CCSD(T)": 91.8}, "agreement": "The 5 values agree on its sign. They span 9 kJ/mol, or 10% of ωB97M-V's.", "its_parts_kJ_per_mol": {"ωB97M-V electronic energy": 100.7, "spin–orbit shift": -0.9, "PBE0-D3(BJ) zero-point energy": -9.9, "heating to 298 K": 1.3}, "PBE0-D3(BJ)_entropy_at_298_K_J_per_mol_K": 132, "ωB97M-V_Gibbs_energy_at_1_bar_kJ_per_mol": {"298 K": 52, "500 K": 24, "700 K": -4}, "D3(BJ)_dispersion's_part_of_PBE0's_value_kJ_per_mol": 10.2}, "the_broken_bond_in_PBE0-D3(BJ)": {"ligand": "py", "distances_Å": {"Sn–N": 2.349}, "bond_order": 0.44, "relaxed_force_constant_N_per_m": 82, "ligand's_intrinsic_charge_e": 0.24, "ligand's_Bader_charge_e": 0.09, "electronic_energy_to_part_the_unrelaxed_fragments_kJ_per_mol": 106, "their_relaxation_afterwards_kJ_per_mol": {"the rest": 0, "the ligand": -1}}, "ceilings_on_the_rate": {"method": "A rough ceiling, as no path was searched: the equilibrium constant, times the rate at which the two products would rejoin if every collision of hard spheres 5 Å across did so, and at most kT/h. A barrier to rejoining, a change of spin or the need to line up makes the real rate lower, perhaps by powers of ten. It's the forward rate alone, in the high-pressure limit, so a small molecule at a reactor's pressure can be far slower, and a surface far faster. The rates aren't checked against measurements, and an error of 10 kJ/mol changes one 8-fold at 300 °C. The methods share their entropies, whose error can be tenfold too, and isn't in the spread.", "200 °C": {"log10_of_the_rate_per_s": {"ωB97M-V": 6.7, "PBE0-D3(BJ)": 6.2, "r²SCAN-D4": 5.7, "ωB97M(2)": 6.2, "CCSD(T)": 6.6}, "spread_across_methods_in_powers_of_ten": 1.0, "in_ωB97M-V": {"set_by": "the products' parting", "ΔH_kJ_per_mol": 89, "log10_of_the_prefactor_of_exp(−ΔH/RT)_per_s": 16.6}}, "300 °C": {"log10_of_the_rate_per_s": {"ωB97M-V": 8.5, "PBE0-D3(BJ)": 8.1, "r²SCAN-D4": 7.6, "ωB97M(2)": 8.1, "CCSD(T)": 8.4}, "spread_across_methods_in_powers_of_ten": 0.8, "in_ωB97M-V": {"set_by": "the products' parting", "ΔH_kJ_per_mol": 88, "log10_of_the_prefactor_of_exp(−ΔH/RT)_per_s": 16.5}}, "400 °C": {"log10_of_the_rate_per_s": {"ωB97M-V": 9.7, "PBE0-D3(BJ)": 9.4, "r²SCAN-D4": 9.0, "ωB97M(2)": 9.3, "CCSD(T)": 9.6}, "spread_across_methods_in_powers_of_ten": 0.7, "in_ωB97M-V": {"set_by": "the products' parting", "ΔH_kJ_per_mol": 87, "log10_of_the_prefactor_of_exp(−ΔH/RT)_per_s": 16.4}}}, "species": [{"species": "SnH2(py)", "name": "dihydrido(pyridine)tin", "formula": "C5H7NSn", "spin": "singlet", "starts_relaxed": {"by the learned potential": 40, "by DFT, until clearly higher": 1}, "in_PBE0-D3(BJ)": {"bonds_to_the_centre": [{"ligand": "H", "count": 2, "distances_Å": {"Sn–H": 1.781}, "bond_order": 0.95, "relaxed_force_constant_N_per_m": 165, "ligand's_intrinsic_charge_e": -0.19}, {"ligand": "py", "count": 1, "distances_Å": {"Sn–N": 2.349}, "bond_order": 0.44, "relaxed_force_constant_N_per_m": 82, "ligand's_intrinsic_charge_e": 0.24}], "angles_degrees": {"H–Sn–H": [91], "H–Sn–N": [85, 86]}, "centre's_charge_e": {"intrinsic": 0.14, "Bader": 0.8}, "dipole_moment_D": 6.31, "highest_filled_level_eV": -5.41, "orbital_gap_eV": 3.49, "zero_point_energy_kJ_per_mol": 269.5, "entropy_at_298_K_J_per_mol_K": 379, "strongest_harmonic_infrared_bands_[cm⁻¹,km/mol]": [[562, 107], [717, 50], [766, 84], [1678, 469], [1685, 443]], "atoms_Å": "Sn 0.000 0.000 0.000; H -1.496 0.523 -0.811; H 0.200 1.601 0.750; C -2.542 0.137 2.016; C -3.366 -0.138 3.091; C -2.976 -1.105 4.003; C -1.774 -1.763 3.807; C -1.010 -1.433 2.703; N -1.386 -0.502 1.829; H -2.792 0.882 1.272; H -4.297 0.402 3.205; H -3.601 -1.343 4.854; H -1.428 -2.525 4.493; H -0.065 -1.924 2.496"}}, {"species": "SnH2", "name": "tin dihydride", "formula": "H2Sn", "spin": "singlet", "spins_tried": ["singlet", "triplet"], "starts_relaxed": {"by the learned potential": 18, "by DFT, until clearly higher": 6}, "in_PBE0-D3(BJ)": {"bonds_to_the_centre": [{"ligand": "H", "count": 2, "distances_Å": {"Sn–H": 1.774}, "bond_order": 0.97, "relaxed_force_constant_N_per_m": 176, "ligand's_intrinsic_charge_e": -0.16}], "angles_degrees": {"H–Sn–H": [91]}, "centre's_charge_e": {"intrinsic": 0.32, "Bader": 0.84}, "dipole_moment_D": 0.67, "highest_filled_level_eV": -6.62, "orbital_gap_eV": 3.63, "zero_point_energy_kJ_per_mol": 25.4, "entropy_at_298_K_J_per_mol_K": 230, "strongest_harmonic_infrared_bands_[cm⁻¹,km/mol]": [[786, 76], [1730, 846]], "atoms_Å": "Sn 0.000 0.000 0.000; H 1.169 0.105 -1.330; H 1.075 -1.102 0.882"}}, {"species": "pyridine", "name": "pyridine", "formula": "C5H5N", "smiles": "c1ccncc1", "spin": "singlet"}], "run_times": ["search over shapes, conformers and spins, with the learned potential OrbMol-v2, 3 runs (3 to 14 atoms): 12 to 111 s each on 4 vCPUs (AMD EPYC).", "PBE0-D3(BJ) relaxations and vibrations, in the DFT code (14 atoms): 143 s on 8 vCPUs (AMD EPYC).", "single points in four functionals, with PBE0's charges and bond orders, in the DFT code (14 atoms): 150 s on 8 vCPUs (AMD EPYC).", "PBE0-D3(BJ) relaxations and vibrations, in the DFT code, 2 runs (3 to 11 atoms): 23 to 38 s each on 4 vCPUs (AMD EPYC).", "single points in four functionals, with PBE0's charges and bond orders, in the DFT code, 2 runs (3 to 11 atoms): 17 to 44 s each on 4 vCPUs (AMD EPYC).", "PBE0 single points without and with spin–orbit coupling, in the DFT code, 3 runs (3 to 14 atoms): 4 to 15 s each on 4 vCPUs (AMD EPYC).", "CCSD(T) in a triple-zeta basis, and MP2 in a quadruple-zeta one, in the DFT code, 2 runs (11 to 14 atoms): 17 to 148 s each on 16 vCPUs (AMD EPYC).", "CCSD(T) in a triple-zeta basis, and MP2 in a quadruple-zeta one, in the DFT code (3 atoms): 6 s on 4 vCPUs (AMD EPYC).", "PBE0-D3(BJ) single points of the two unrelaxed fragments, in the DFT code (3 atoms): 9 s on 4 vCPUs (AMD EPYC)."]}